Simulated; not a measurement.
{"formula": "CoIrGaAl", "space_group": "P4mm", "property": "Mössbauer parameters", "of": {"nucleus": "193Ir"}, "method": {"name": "r²SCAN", "program": "dft", "known_error": "These runs use the DFT code's usual PAW data, as the ground state did."}, "notes": ["The hyperfine field rests on the calculated magnetic order, leaves out its orbital and dipolar parts, which can be as large, and isn't given as a value. It has hardly been tested at this nucleus, and may be several times off.", "Spin–orbit coupling is left out, which can move the gradients at and beside Ir. In our tests it moved some heavy elements' by next to nothing, and Bi's in Bi₂Se₃ by over half.", "The gradients are those of the magnetic state, whose order, uneven filling of the orbitals or slight distortion can give a site a gradient or an asymmetry that the structure's symmetry forbids.", "The remaining notes are on the crystal's structure and ground state.", "r²SCAN puts the magnetic metals Cr, Fe and Co too low in energy beside many of their compounds, so one that has been made can seem unstable, most of all where that element is among its competing phases.", "r²SCAN can give a metal moments that are too large, or that the real one lacks, and can choose the wrong order."], "caution": "The crystal's structure or ground state is in some doubt; see the notes after the results.", "values": {"sites": {"Ir": {"isomer_shift_mm_per_s": -0.65, "quadrupole_splitting_mm_per_s": -0.38, "Vzz_1e21_V_per_m2": -2.44, "asymmetry": 0, "Vzz_axis": "along c", "contact_hyperfine_field_T": null}}}, "structure": {"cell": {"a": 2.945, "c": 5.806}, "sites": [["Co", "1a", 0, 0, 0], ["Ir", "1a", 0, 0, 0.4984], ["Ga", "1b", 0.5, 0.5, 0.7722], ["Al", "1b", 0.5, 0.5, 0.2374]], "relaxed_in": "r²SCAN", "starting_structure": "a calculated one from the Alexandria database"}, "ground_state": {"method": "r²SCAN", "program": "dft", "energy_above_hull_meV_per_atom": 51, "magnetic_order": "ferromagnetic", "kind_of_order_is_decided_in_this_method": false}, "notes_on_the_results": {"notes": ["The parameters are for atoms at rest. Velocities are for the γ ray of 73 keV. The splitting has the sign of eQVzz, for the ground level's tabulated quadrupole moment Q of +751 mb (Stone, IAEA, INDC(NDS)-0833, 2021).", "At Ir the calculation gives a contact hyperfine field of −8.1 T, counted as positive along the crystal's net spin moment.", "By Löwdin's projections in the DFT code, Ir's d orbitals hold 8.16 electrons, and dxy + dx²−y² − (dxz + dyz)/2 − dz² is −0.03, with z along the axis of Vzz. These counts move charge from anions to cations, so they compare only between sites with like neighbours, and to about 0.03 electron. A positive imbalance makes Vzz more positive, but uneven p orbitals, which aren't counted, often outweigh it.", "The isomer shift is against Ir metal, from the density at the nucleus by a straight line that is fitted to the measured shifts of 7 sites. So few sites make the known error itself unsure, and five of them are complex ions, which we calculated in salts of our own choice.", "The remaining notes are on the crystal's structure and ground state.", "The magnetic order is undecided, since the lowest states are too close to rank with confidence."]}, "run_times": {"this_property": ["r²SCAN single point with electric field gradients (4 atoms, 20,184 k-points, spin-polarised): 68 s on 16 vCPUs (Intel Xeon).", "r²SCAN single point with electric field gradients on a coarser k-mesh as a check (4 atoms, 7,938 k-points, spin-polarised): 66 s on 4 vCPUs (Intel Xeon).", "r²SCAN single point (4 atoms, 4,096 k-points, spin-polarised): 2.0 min on 4 vCPUs (AMD EPYC).", "Together these used 31 vCPU-minutes."]}}